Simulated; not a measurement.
{"formula": "Rb2CdCl3F", "space_group": "Immm", "property": "orbital make-up of the electronic states", "method": {"name": "r²SCAN+rVV10, with Löwdin's projections of the states", "program": "our DFT code", "known_error": "In our tests on 61 crystals, our DFT code and VASP agreed within 0.05 eV on a centre and 1 point on a share nine times in ten, but another choice of orbitals often changes a share by 10 to 60% of itself, and typically moves a centre by 0.1 eV, or by 0.3 for an early metal's d and 0.7 for a metal's p."}, "notes": ["Our DFT code projects the states on free atoms' orbitals, made orthogonal by Löwdin's method, and our own script averages over energy, so counts and shares are approximate.", "A shell's centre is the mean energy of the middle 80% of its filled states, over all its element's atoms, and its marks are the means around their 10% and 90% points. Its count includes its share of the bonds, so a formally empty shell has one too.", "What a shell has below the lowest energy that is counted, as in the 2s bands of N, O and F, is left out, so its count can be short.", "In our tests against measurement (in arXiv:1505.05245 and arXiv:2007.11150), r²SCAN put the d states of Zn and Cd 1.6 to 3.2 eV too high.", "Energies are from the valence-band top, and states are counted down to −12 eV, or −17 for Rb 4p and Cd 4d. A shell may have gaps between its marks, so its centre is a mean and needn't be a level. Weight in a distant band can pull a mark far out, and the centre too.", "The shares of the highest filled and the lowest empty state are means over any states that are degenerate with them. Those within 0.3 eV can differ, since a flatter band nearby can outweigh that state.", "These states are calculated without spin–orbit coupling, which would split Rb 4p.", "The remaining notes are on the crystal's structure and ground state.", "The gap of a halide in r²SCAN+rVV10 is typically 25 to 35% too narrow, by our tests."], "caution": "Some of these results are doubtful; see the notes after them.", "structure": {"cell": {"a": 4.421, "b": 5.165, "c": 16.505}, "sites": [["Rb", "4i", 0, 0, 0.3564], ["Cd", "2a", 0, 0, 0], ["Cl", "2d", 0.5, 0, 0.5], ["Cl", "4i", 0, 0, 0.1598], ["F", "2b", 0, 0.5, 0.5]], "relaxed_in": "r²SCAN+rVV10", "starting_structure": "a calculated one from the Alexandria database"}, "values": {"filled_shells": {"Rb 4p": {"electrons_per_atom": 6.0, "centre_eV": -8.46, "lower_mark_eV": -8.6, "upper_mark_eV": -8.4}, "Cd 4d": {"electrons_per_atom": 10.0, "centre_eV": -6.02, "lower_mark_eV": -6.5, "upper_mark_eV": -4.8}, "Cl 3p": {"electrons_per_atom": 5.7, "centre_eV": -0.99, "lower_mark_eV": -2.6, "upper_mark_eV": -0.4}, "F 2p": {"electrons_per_atom": 5.8, "centre_eV": -1.88, "lower_mark_eV": -4.0, "upper_mark_eV": -0.8}}, "shares_within_0.3_eV_of_the_valence_band_top_percent": {"Cl 3p": 77, "F 2p": 11, "Cd 4d": 10, "the rest": 1}, "shares_within_0.3_eV_of_the_conduction_band_bottom_percent": {"Cl 3p": 11, "F 2p": 1, "the rest": 89}, "shares_of_the_highest_filled_state_percent": {"Cl 3p": 73, "Cd 4d": 13, "F 2p": 12, "the rest": 1}, "shares_of_the_lowest_empty_state_percent": {"Cl 3p": 9, "the rest": 91}}, "ground_state": {"method": "r²SCAN+rVV10", "program": "our DFT code", "energy_above_hull_meV_per_atom": 22, "magnetic_order": "none"}, "notes_on_the_results": {"notes": ["The highest energy at which Rb 4p holds most of the states is −8.35 eV, and the next band begins 1.50 eV above that.", "The rest of the states lies in shells that aren't named, such as most elements' outer s, or in no orbital, as between the atoms. At the conduction-band bottom it is so large that the named shells are a poor description. Most metals' empty p shells aren't projected on, so their neighbours' counts and shares take in part of that weight."]}, "run_times": {"this_property": ["Our DFT code, r²SCAN+rVV10 single point with density of states (7 atoms, 6×6×6 k-mesh, 13×13×13 k-mesh for the density of states): 30 s on 16 vCPUs (Intel Xeon)."]}}